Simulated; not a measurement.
{"formula": "Ag2GaAlSe4", "space_group": "I-4", "property": "self-trapping of a carrier as a small polaron", "of": {"carrier": "electron"}, "method": {"name": "r²SCAN+rVV10 supercell at one k-point, searched from several distortions in PBEsol, with the carrier's self-interaction avoided by taking its energy from an orbital of the distorted, neutral cell and its forces from a run with a twentieth of it, and corrected for the cell's size", "program": "VASP 6.6.1, with our DFT code for the permittivities, and pydefect 0.10.1 for the correction", "known_error": "In 34 cases in oxides and halides, of which only three were free holes, it agreed with measurement on whether a carrier traps itself."}, "notes": ["A starting distortion around a single atom was calculated for Ga and Ag, and for no other element.", "Only a few of the crystal's bonds and sites were distorted, so a trap elsewhere isn't ruled out.", "The remaining notes are on the crystal's structure and ground state.", "r²SCAN+rVV10 puts Cu's and Ag's filled d levels too high, so such a compound's gap is typically 0.6 to 1.1 eV too narrow, and can close."], "structure": {"cell": {"a": 5.985, "c": 10.886}, "sites": [["Ag", "2a", 0, 0, 0], ["Ag", "2c", 0, 0.5, 0.25], ["Ga", "2b", 0, 0, 0.5], ["Al", "2d", 0, 0.5, 0.75], ["Se", "8g", 0.2163, 0.2509, 0.6259]], "relaxed_in": "r²SCAN+rVV10", "starting_structure": "a calculated one from the Open Quantum Materials Database"}, "values": {"trapping_energy_eV": 0.0}, "ground_state": {"method": "r²SCAN+rVV10", "program": "our DFT code", "energy_above_hull_meV_per_atom": 1, "magnetic_order": "none"}, "notes_on_the_results": {"notes": ["The supercell has 48 atoms, and its images lie 10.9 Å apart. In that cell, at one mean-value k-point, away from Γ, VASP relaxed three starting distortions with PBEsol, in which none bound the electron, and then the likeliest of them with r²SCAN+rVV10. In r²SCAN+rVV10, at that k-point, the undistorted cell's lowest empty orbital is 53% on Se, 21% on Ga, 19% on Ag and 6% on Al, counting only what lies within spheres about the atoms, which would miss much of it if it is s-like.", "No self-trapped electron was found. Held on a single Ga (one with 4 Se neighbours), it costs 0.91 eV more than a free electron at the conduction-band bottom, and is on the verge of spreading out. So the trapping energy is given as 0. A large polaron, wider than the cell, isn't ruled out."]}, "run_times": {"this_property": ["Our DFT code, r²SCAN single point, 2 runs (8 atoms): 8 s (4×4×4 k-mesh) and 15 s (200 k-points) on 4 vCPUs (AMD EPYC).", "Our DFT code, r²SCAN single point with band energies, 2 runs (8 atoms, 4×4×4 k-mesh): 9 s (bands at 3 k-points) and 21 s (bands at 62 k-points) on 4 vCPUs (AMD EPYC).", "Our DFT code, r²SCAN DFPT Γ-point phonons, permittivity and Born charges with their ground state (8 atoms, 128 k-points, further k-points of its own for the field's response): 78 s on 16 vCPUs (AMD EPYC).", "pydefect, finite-size charge corrections, 2 runs: 2 s each on 4 vCPUs (Intel Xeon)."]}}